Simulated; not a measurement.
{"material": "Zr₂Ni on CdZnTe₂(110)", "family": "metallic compounds on III–V and II–VI semiconductors", "design": {"semiconductor": "CdZnTe2", "face": "(110)", "contact": "Zr2Ni"}, "name": "Zr₂Ni on CdZnTe₂(110)", "semiconductor": "CdZnTe2", "semiconductor_face": "(110)", "contact": "Zr2Ni", "contact_structure": "relaxed from COD 1539772", "contact_space_group": "I4/mcm", "spin": "none, so any magnetic order is left out", "terminating_element": null, "segregated_element": null, "method": "Periodic cells of alternating semiconductor and contact, each with two interfaces and its own orientation of the contact, which takes the strain. The learned potential PET-MAD chose each cell's endings and arrangement. Our DFT code then relaxed all but the semiconductor's middle in r²SCAN (PAW, 480 eV). A barrier joins r²SCAN's Fermi level to the bulk's HSE06 band edges through the electrostatic potential in that middle, with spin–orbit coupling in the valence edge. It and the interface energy are means of the cell's two interfaces. The interface energy is against the bulk semiconductor and the strained contact, whose strain energy is the learned potential's, at the chemical potentials given, which are in the middle of any range that is left free, and against the pure element for any added atoms. That with no reservoir has each cell at the potentials that favour it least, of those that the two crystals allow with the difference between the two mixed elements held as given. A relaxation has settled once its forces are under 0.12 eV/Å and the next step promises under 0.03 eV, or once they are under 0.35 eV/Å and two steps have gained under 0.03 eV.", "check_against_measurements": {"summary": "This method failed its comparison with measurements on such contacts. Against 47 published barriers of cleanly laid contacts on III–V crystals, nearly all pure metals and two on an antimony-covered face, it was 0.30 eV off (root mean square), and 0.19 eV too low on average. The difference between two contacts on one crystal was 0.22 eV off, which is worse than the 0.17 eV of predicting none, though the difference between two semiconductors under one metal did beat that. These compounds, the ordered alloys and interface energies are unchecked. So these values are this method's, and aren't known to be a real contact's.", "properties": {}}, "notes": ["every interface is clean and at 0 K; the search lets the outer 3 to 4 Å of each crystal mix, which for a reactive metal can take up most or all of the contact, as that may be only 11 Å thick", "the search is short and can miss the lowest arrangement, and the barriers have no image lowering or band bending", "the k-mesh is shifted to leave out the zone's centre, so states at a band's very edge aren't sampled; a negative barrier means that the Fermi level lies in the band, and its size is rough", "VASP supplied the band edges' small steps from the k-mesh to the true extrema, and the spin–orbit shift", "the two mixed elements' chemical potentials differ as the energies of formation of CdTe and ZnTe do, or as nearly as the contact allows", "CdZnTe₂ is an ordered crystal, which stands for the alloy with equal parts", "a parent compound's calculated gap is 0.2 to 0.4 eV too narrow, so this crystal's is probably narrower than the real alloy's", "the comparison with measurements above has no II–VI crystal; in a separate one, electron barriers on ZnS, ZnTe and CdTe were nearly 0.4 eV too low"], "caution": "Some of these results are doubtful; see the notes after them.", "electron_barrier_eV": 0.49, "hole_barrier_eV": 0.99, "hse06_band_gap_eV": 1.48, "interface_energy_J_per_m2": 0.2, "interface_energy_with_no_reservoir_J_per_m2": 0.4, "values_are": "means over the cells", "cells_without_a_result": 0, "barrier_standard_error_eV": 0.11, "barrier_standard_error_is": "from the difference between a cell's two interfaces", "chemical_potentials_against_the_elements_eV": {"Cd": -0.56, "Zn": -0.56, "Te": -0.56, "Zr": -0.23, "Ni": -0.47}, "cells": [{"contact_face": "(101)", "contact_strains_percent": [7.0, -1.2], "area_angstrom2": 114.0, "formula": "Cd24Ni27Te53Zn24Zr56", "electron_barrier_eV": 0.3, "hole_barrier_eV": 1.18, "interface_energy_J_per_m2": 0.16, "rough_electron_barriers_at_the_semiconductors_upper_and_lower_faces_from_the_field_in_its_middle_eV": [0.44, 0.15], "depth_of_the_deepest_atom_whose_bonding_differs_from_the_bulks_angstrom": 5.0, "k_mesh": [4, 4, 1], "largest_force_eV_per_angstrom": 0.074, "relaxation_settled": true, "thickest_mixed_layer_angstrom": 1.1, "contact_atoms": 83, "contact_atoms_over_3.6_angstrom_from_the_semiconductors": 49, "structure_from_the_learned_potential": {"lattice_angstrom": [[8.936, 6.376, 0.0], [-8.936, 6.376, 0.0], [-1.176, 5.391, 41.709]], "species": ["Zr", "Zr", "Zr", "Zr", "Ni", "Ni", "Ni", "Zr", "Zr", "Ni", "Zr", "Zr", "Ni", "Zr", "Zr", "Ni", "Ni", "Zr", "Te", "Te", "Zr", "Zr", "Zr", "Zr", "Zn", "Te", "Zr", "Te", "Te", "Zn", "Te", "Cd", "Cd", "Cd", "Te", "Te", "Te", "Cd", "Zn", "Te", "Zn", "Te", "Zn", "Te", "Zn", "Te", "Te", "Cd", "Te", "Cd", "Te", "Cd", "Te", "Cd", "Zn", "Te", "Zn", "Te", "Zn", "Te", "Zn", "Te", "Te", "Cd", "Te", "Cd", "Te", "Cd", "Te", "Cd", "Zn", "Te", "Zn", "Te", "Zn", "Te", "Zn", "Te", "Te", "Cd", "Te", "Cd", "Te", "Cd", "Te", "Cd", "Zn", "Te", "Zn", "Te", "Zn", "Te", "Zn", "Te", "Te", "Cd", "Te", "Cd", "Te", "Cd", "Te", "Cd", "Zn", "Zn", "Te", "Zn", "Zn", "Te", "Te", "Te", "Cd", "Te", "Te", "Te", "Cd", "Cd", "Cd", "Te", "Zn", "Te", "Te", "Zn", "Te", "Te", "Zr", "Zr", "Zr", "Zr", "Ni", "Ni", "Ni", "Ni", "Zr", "Zr", "Zr", "Zr", "Zr", "Zr", "Zr", "Zr", "Ni", "Ni", "Ni", "Ni", "Zr", "Zr", "Zr", "Zr", "Zr", "Zr", "Zr", "Zr", "Ni", "Ni", "Ni", "Ni", "Zr", "Zr", "Zr", "Zr", "Zr", "Zr", "Zr", "Zr", "Ni", "Ni", "Ni", "Ni", "Zr", "Zr", "Zr", "Zr", "Zr", "Zr", "Zr", "Zr", "Ni", "Ni", "Ni", "Ni", "Zr", "Zr", "Zr", "Zr"], "cartesian_positions_angstrom": [[-7.031, 6.589, -16.292], [3.991, 8.07, -16.356], [-0.534, 4.876, -16.161], [-2.836, 9.865, -16.182], [5.801, 6.126, -16.245], [-0.921, 7.692, -15.956], [1.291, 2.852, -15.773], [0.806, 9.719, -15.717], [2.99, 4.908, -15.698], [-5.443, 4.576, -15.557], [-3.594, 6.721, -15.526], [-1.298, 1.628, -15.402], [-1.253, 11.594, -14.984], [1.207, 7.024, -14.414], [-3.074, 4.008, -14.226], [1.089, 11.679, -14.25], [-1.25, 6.097, -13.983], [5.211, 6.261, -13.828], [3.378, 8.957, -13.665], [1.353, 1.445, -13.587], [-1.554, 8.832, -13.586], [-4.938, 9.031, -13.547], [0.118, 4.105, -13.114], [-5.77, 5.468, -12.872], [0.921, 9.635, -12.749], [2.731, 5.235, -12.659], [8.244, 5.791, -12.565], [-3.258, 6.726, -12.55], [-2.096, 1.99, -12.336], [-0.18, 6.892, -11.854], [5.838, 4.202, -11.722], [-5.823, 8.522, -10.692], [1.924, 9.13, -10.331], [-1.14, 8.923, -10.335], [0.042, 4.822, -10.075], [0.164, 11.573, -9.883], [-4.937, 4.731, -9.972], [-2.443, 3.613, -9.811], [-4.577, 6.356, -7.813], [2.136, 7.799, -7.862], [-8.85, 6.536, -7.666], [-2.278, 7.837, -7.923], [-0.099, 6.321, -7.78], [6.698, 7.911, -7.888], [4.452, 6.776, -7.347], [-6.653, 8.015, -7.935], [-4.468, 4.912, -5.585], [2.234, 9.564, -5.585], [0.0, 11.288, -5.585], [-2.234, 9.564, -5.585], [0.0, 4.912, -5.585], [-2.234, 3.188, -5.585], [4.468, 4.912, -5.585], [2.234, 3.188, -5.585], [-4.468, 6.376, -3.351], [2.234, 7.841, -3.351], [-8.936, 6.376, -3.351], [-2.234, 7.841, -3.351], [0.0, 6.376, -3.351], [6.702, 7.841, -3.351], [4.468, 6.376, -3.351], [-6.702, 7.841, -3.351], [-4.468, 4.912, -1.117], [2.234, 9.564, -1.117], [0.0, 11.288, -1.117], [-2.234, 9.564, -1.117], [0.0, 4.912, -1.117], [-2.234, 3.188, -1.117], [4.468, 4.912, -1.117], [2.234, 3.188, -1.117], [-4.468, 6.376, 1.117], [2.234, 7.841, 1.117], [-8.936, 6.376, 1.117], [-2.234, 7.841, 1.117], [0.0, 6.376, 1.117], [6.702, 7.841, 1.117], [4.468, 6.376, 1.117], [-6.702, 7.841, 1.117], [-4.468, 4.912, 3.351], [2.234, 9.564, 3.351], [0.0, 11.288, 3.351], [-2.234, 9.564, 3.351], [0.0, 4.912, 3.351], [-2.234, 3.188, 3.351], [4.468, 4.912, 3.351], [2.234, 3.188, 3.351], [-4.468, 6.376, 5.585], [2.234, 7.841, 5.585], [-8.936, 6.376, 5.585], [-2.234, 7.841, 5.585], [0.0, 6.376, 5.585], [6.702, 7.841, 5.585], [4.468, 6.376, 5.585], [-6.702, 7.841, 5.585], [-4.484, 4.809, 7.734], [2.17, 9.539, 7.797], [-0.011, 11.297, 7.751], [-2.26, 9.61, 7.755], [0.034, 4.874, 7.832], [-2.178, 3.108, 7.926], [4.436, 4.916, 7.833], [2.248, 3.108, 7.919], [-4.654, 6.686, 9.495], [-0.05, 0.07, 9.896], [-2.26, 7.653, 9.828], [0.152, 6.332, 10.047], [4.5, 6.352, 10.076], [2.319, 7.898, 10.081], [6.679, 7.871, 10.276], [2.158, 1.519, 10.345], [-2.446, 9.655, 11.649], [-0.051, 11.037, 11.816], [4.236, 4.717, 12.209], [-0.626, 5.033, 12.22], [2.511, 9.602, 12.371], [-1.329, 2.334, 12.976], [2.316, 2.77, 13.221], [-3.726, 4.428, 13.65], [7.881, 6.123, 13.743], [0.964, 7.605, 13.84], [-2.455, 8.76, 14.561], [0.39, 4.233, 14.56], [4.498, 7.38, 14.635], [-6.89, 5.791, 14.658], [-1.614, 6.098, 15.135], [4.89, 4.657, 15.277], [2.762, 9.488, 15.45], [0.453, 1.604, 15.545], [6.749, 6.694, 15.781], [2.383, 3.536, 15.831], [-4.533, 5.211, 15.909], [-0.113, 8.406, 15.931], [-2.636, 3.049, 16.05], [-4.943, 7.82, 16.082], [1.915, 6.239, 16.155], [-0.452, 11.036, 16.159], [-0.065, 4.159, 17.406], [-2.281, 8.857, 17.561], [4.475, 7.304, 17.575], [-6.774, 5.719, 17.625], [6.288, 5.092, 17.711], [-0.419, 6.716, 17.726], [1.84, 1.965, 17.781], [-4.87, 3.562, 17.789], [-3.066, 5.694, 18.009], [3.63, 4.094, 18.069], [1.35, 8.873, 18.102], [-0.918, 0.911, 18.108], [-4.804, 7.799, 19.46], [1.87, 6.205, 19.469], [-0.393, 10.993, 19.468], [-2.607, 3.034, 19.451], [-0.832, 5.119, 19.788], [-3.054, 9.908, 19.824], [3.649, 8.299, 19.856], [-7.549, 6.739, 19.861], [-1.169, 7.729, 20.17], [5.531, 6.156, 20.182], [-5.644, 4.554, 20.158], [1.038, 3.009, 20.132], [-3.102, 5.669, 21.46], [3.618, 4.057, 21.491], [1.381, 8.82, 21.464], [-0.859, 0.89, 21.458], [-1.24, 3.536, 21.758], [-3.44, 8.333, 21.786], [3.257, 6.696, 21.817], [0.972, 11.466, 21.76], [0.572, 5.609, 22.132], [-1.707, 10.384, 22.138], [5.008, 8.838, 22.147], [-6.144, 7.253, 22.105], [-5.722, 4.542, 23.374], [1.106, 2.944, 23.442], [-1.152, 7.685, 23.548], [5.523, 6.141, 23.489], [-1.685, 1.903, 23.757], [-3.795, 6.747, 23.753], [2.862, 5.089, 23.888], [0.54, 9.803, 23.816], [-1.938, 4.551, 24.117], [-4.323, 9.28, 24.228], [2.462, 7.739, 24.154], [0.192, 12.456, 24.082]]}, "structure_relaxed_in_r2scan": {"lattice_angstrom": [[8.936, 6.376, 0.0], [-8.936, 6.376, 0.0], [-1.244, 5.302, 41.668]], "species": ["Zr", "Zr", "Zr", "Zr", "Ni", "Ni", "Ni", "Zr", "Zr", "Ni", "Zr", "Zr", "Ni", "Zr", "Zr", "Ni", "Ni", "Zr", "Te", "Te", "Zr", "Zr", "Zr", "Zr", "Zn", "Te", "Zr", "Te", "Te", "Zn", "Te", "Cd", "Cd", "Cd", "Te", "Te", "Te", "Cd", "Zn", "Te", "Zn", "Te", "Zn", "Te", "Zn", "Te", "Te", "Cd", "Te", "Cd", "Te", "Cd", "Te", "Cd", "Zn", "Te", "Zn", "Te", "Zn", "Te", "Zn", "Te", "Te", "Cd", "Te", "Cd", "Te", "Cd", "Te", "Cd", "Zn", "Te", "Zn", "Te", "Zn", "Te", "Zn", "Te", "Te", "Cd", "Te", "Cd", "Te", "Cd", "Te", "Cd", "Zn", "Te", "Zn", "Te", "Zn", "Te", "Zn", "Te", "Te", "Cd", "Te", "Cd", "Te", "Cd", "Te", "Cd", "Zn", "Zn", "Te", "Zn", "Zn", "Te", "Te", "Te", "Cd", "Te", "Te", "Te", "Cd", "Cd", "Cd", "Te", "Zn", "Te", "Te", "Zn", "Te", "Te", "Zr", "Zr", "Zr", "Zr", "Ni", "Ni", "Ni", "Ni", "Zr", "Zr", "Zr", "Zr", "Zr", "Zr", "Zr", "Zr", "Ni", "Ni", "Ni", "Ni", "Zr", "Zr", "Zr", "Zr", "Zr", "Zr", "Zr", "Zr", "Ni", "Ni", "Ni", "Ni", "Zr", "Zr", "Zr", "Zr", "Zr", "Zr", "Zr", "Zr", "Ni", "Ni", "Ni", "Ni", "Zr", "Zr", "Zr", "Zr", "Zr", "Zr", "Zr", "Zr", "Ni", "Ni", "Ni", "Ni", "Zr", "Zr", "Zr", "Zr"], "cartesian_positions_angstrom": [[-6.916, 6.719, -16.278], [4.021, 8.073, -16.387], [-0.529, 4.87, -16.226], [-2.73, 9.802, -16.225], [5.774, 6.08, -16.191], [-0.876, 7.696, -15.973], [1.311, 2.924, -15.78], [0.911, 9.671, -15.698], [3.018, 4.91, -15.772], [-5.388, 4.639, -15.649], [-3.554, 6.679, -15.586], [-1.242, 1.566, -15.434], [-1.339, 11.536, -14.939], [1.212, 6.988, -14.426], [-3.025, 3.915, -14.346], [1.024, 11.738, -14.428], [-1.23, 6.048, -14.018], [5.191, 6.279, -13.79], [3.379, 8.963, -13.683], [1.319, 1.426, -13.547], [-1.534, 8.803, -13.559], [-4.95, 8.931, -13.708], [0.101, 4.068, -13.193], [-5.809, 5.524, -12.968], [0.946, 9.709, -12.792], [2.741, 5.125, -12.734], [8.238, 5.713, -12.615], [-3.237, 6.624, -12.638], [-2.088, 1.959, -12.322], [-0.263, 6.858, -11.846], [5.807, 4.107, -11.764], [-5.745, 8.28, -10.775], [1.929, 9.29, -10.336], [-1.13, 8.886, -10.338], [0.084, 4.84, -10.069], [0.051, 11.545, -9.827], [-4.906, 4.813, -9.935], [-2.416, 3.662, -9.842], [-4.615, 6.4, -7.785], [2.115, 7.824, -7.878], [-8.858, 6.553, -7.661], [-2.302, 7.845, -7.888], [-0.13, 6.327, -7.8], [6.677, 7.941, -7.888], [4.425, 6.834, -7.308], [-6.682, 8.049, -7.946], [-4.468, 4.912, -5.585], [2.234, 9.564, -5.585], [0.0, 11.288, -5.585], [-2.234, 9.564, -5.585], [0.0, 4.912, -5.585], [-2.234, 3.188, -5.585], [4.468, 4.912, -5.585], [2.234, 3.188, -5.585], [-4.468, 6.376, -3.351], [2.234, 7.841, -3.351], [-8.936, 6.376, -3.351], [-2.234, 7.841, -3.351], [0.0, 6.376, -3.351], [6.702, 7.841, -3.351], [4.468, 6.376, -3.351], [-6.702, 7.841, -3.351], [-4.468, 4.912, -1.117], [2.234, 9.564, -1.117], [0.0, 11.288, -1.117], [-2.234, 9.564, -1.117], [0.0, 4.912, -1.117], [-2.234, 3.188, -1.117], [4.468, 4.912, -1.117], [2.234, 3.188, -1.117], [-4.468, 6.376, 1.117], [2.234, 7.841, 1.117], [-8.936, 6.376, 1.117], [-2.234, 7.841, 1.117], [0.0, 6.376, 1.117], [6.702, 7.841, 1.117], [4.468, 6.376, 1.117], [-6.702, 7.841, 1.117], [-4.468, 4.912, 3.351], [2.234, 9.564, 3.351], [0.0, 11.288, 3.351], [-2.234, 9.564, 3.351], [0.0, 4.912, 3.351], [-2.234, 3.188, 3.351], [4.468, 4.912, 3.351], [2.234, 3.188, 3.351], [-4.468, 6.376, 5.585], [2.234, 7.841, 5.585], [-8.936, 6.376, 5.585], [-2.234, 7.841, 5.585], [0.0, 6.376, 5.585], [6.702, 7.841, 5.585], [4.468, 6.376, 5.585], [-6.702, 7.841, 5.585], [-4.495, 4.811, 7.721], [2.163, 9.529, 7.822], [-0.026, 11.278, 7.729], [-2.273, 9.583, 7.803], [0.047, 4.872, 7.802], [-2.181, 3.128, 7.923], [4.437, 4.913, 7.818], [2.25, 3.1, 7.933], [-4.678, 6.698, 9.478], [-0.067, 0.081, 9.865], [-2.262, 7.607, 9.845], [0.195, 6.318, 10.037], [4.492, 6.376, 10.061], [2.314, 7.925, 10.111], [6.668, 7.893, 10.228], [2.15, 1.526, 10.315], [-2.442, 9.619, 11.665], [-0.114, 11.093, 11.811], [4.258, 4.729, 12.159], [-0.452, 5.011, 12.213], [2.461, 9.728, 12.393], [-1.127, 2.325, 12.901], [2.339, 2.91, 13.314], [-3.635, 4.576, 13.794], [7.889, 6.182, 13.809], [0.981, 7.71, 13.931], [-2.452, 8.827, 14.584], [0.348, 4.267, 14.674], [4.55, 7.412, 14.645], [-6.93, 5.813, 14.68], [-1.543, 6.204, 15.318], [4.86, 4.682, 15.304], [2.852, 9.563, 15.506], [0.457, 1.622, 15.576], [6.722, 6.716, 15.879], [2.382, 3.574, 15.901], [-4.532, 5.268, 16.024], [-0.103, 8.485, 16.022], [-2.562, 3.064, 16.086], [-4.953, 7.852, 16.058], [1.952, 6.277, 16.189], [-0.49, 11.092, 16.198], [-0.023, 4.161, 17.452], [-2.321, 8.859, 17.582], [4.482, 7.33, 17.597], [-6.789, 5.74, 17.65], [6.27, 5.066, 17.756], [-0.39, 6.748, 17.805], [1.846, 1.939, 17.823], [-4.842, 3.572, 17.848], [-3.049, 5.701, 18.107], [3.625, 4.122, 18.123], [1.371, 8.867, 18.14], [-0.924, 0.916, 18.168], [-4.799, 7.781, 19.494], [1.867, 6.19, 19.493], [-0.398, 10.963, 19.5], [-2.587, 3.03, 19.497], [-0.832, 5.095, 19.804], [-3.075, 9.889, 19.845], [3.634, 8.299, 19.864], [-7.566, 6.718, 19.88], [-1.201, 7.729, 20.181], [5.52, 6.163, 20.178], [-5.663, 4.565, 20.161], [1.029, 2.988, 20.149], [-3.102, 5.614, 21.498], [3.618, 4.02, 21.465], [1.374, 8.774, 21.438], [-0.862, 0.866, 21.447], [-1.235, 3.515, 21.795], [-3.457, 8.27, 21.798], [3.242, 6.662, 21.784], [0.96, 11.418, 21.76], [0.545, 5.565, 22.104], [-1.76, 10.322, 22.126], [4.99, 8.789, 22.11], [-6.175, 7.204, 22.098], [-5.711, 4.489, 23.319], [1.119, 2.915, 23.437], [-1.149, 7.625, 23.516], [5.529, 6.101, 23.429], [-1.688, 1.876, 23.742], [-3.809, 6.667, 23.795], [2.843, 5.057, 23.805], [0.499, 9.732, 23.738], [-1.918, 4.487, 24.176], [-4.386, 9.247, 24.145], [2.446, 7.704, 24.096], [0.145, 12.402, 24.044]]}}, {"contact_face": "(110)", "contact_strains_percent": [-2.4, -2.7], "area_angstrom2": 114.0, "formula": "Cd24Ni20Te53Zn24Zr52", "electron_barrier_eV": 0.52, "hole_barrier_eV": 0.95, "interface_energy_J_per_m2": 0.13, "rough_electron_barriers_at_the_semiconductors_upper_and_lower_faces_from_the_field_in_its_middle_eV": [0.78, 0.26], "k_mesh": [4, 2, 1], "largest_force_eV_per_angstrom": 0.115, "relaxation_settled": true, "thickest_mixed_layer_angstrom": 0.6, "contact_atoms": 72, "contact_atoms_over_3.6_angstrom_from_the_semiconductors": 39, "structure_from_the_learned_potential": {"lattice_angstrom": [[-8.936, 0.0, 0.0], [-4.468, -12.753, 0.0], [-2.759, 0.108, 39.794]], "species": ["Zr", "Zr", "Zr", "Zr", "Zr", "Ni", "Ni", "Ni", "Ni", "Ni", "Ni", "Ni", "Ni", "Ni", "Ni", "Zr", "Zr", "Zr", "Zr", "Zr", "Zn", "Te", "Zr", "Zr", "Zr", "Zr", "Zr", "Zr", "Zr", "Zn", "Te", "Te", "Te", "Te", "Te", "Cd", "Te", "Te", "Te", "Cd", "Cd", "Cd", "Zn", "Te", "Zn", "Te", "Zn", "Te", "Zn", "Te", "Te", "Cd", "Te", "Cd", "Te", "Cd", "Te", "Cd", "Zn", "Te", "Zn", "Te", "Zn", "Te", "Zn", "Te", "Te", "Cd", "Te", "Cd", "Te", "Cd", "Te", "Cd", "Zn", "Te", "Zn", "Te", "Zn", "Te", "Zn", "Te", "Te", "Cd", "Te", "Cd", "Te", "Cd", "Te", "Cd", "Zn", "Te", "Zn", "Te", "Zn", "Te", "Zn", "Te", "Te", "Cd", "Te", "Cd", "Te", "Cd", "Te", "Cd", "Zn", "Zn", "Zn", "Te", "Te", "Te", "Zn", "Te", "Cd", "Cd", "Te", "Te", "Cd", "Cd", "Te", "Zn", "Te", "Te", "Te", "Te", "Te", "Zn", "Zr", "Zr", "Zr", "Zr", "Zr", "Zr", "Zr", "Zr", "Zr", "Zr", "Zr", "Zr", "Zr", "Zr", "Zr", "Zr", "Zr", "Zr", "Zr", "Zr", "Ni", "Ni", "Ni", "Ni", "Ni", "Ni", "Ni", "Ni", "Ni", "Ni", "Zr", "Zr", "Zr", "Zr", "Zr", "Zr", "Zr", "Zr", "Zr", "Zr", "Zr", "Zr", "Zr", "Zr", "Zr"], "cartesian_positions_angstrom": [[-10.91, -8.085, -16.578], [-2.058, -2.968, -16.501], [-6.53, -5.544, -16.505], [-6.483, -10.646, -16.456], [-6.49, -0.555, -16.38], [-4.231, -9.383, -15.673], [-8.744, -6.805, -15.683], [-8.76, -9.364, -15.617], [-4.382, -4.345, -15.591], [-4.319, -6.846, -15.606], [-4.299, -1.736, -15.553], [-8.751, -4.301, -15.551], [-8.727, -11.943, -15.476], [-4.215, -11.924, -15.453], [-8.716, -1.764, -15.406], [-2.105, -5.46, -14.904], [-6.56, -8.108, -14.893], [-10.917, -10.728, -14.806], [-1.99, -0.396, -14.781], [-6.444, -3.072, -14.512], [-3.43, -3.112, -13.736], [-2.949, -8.07, -13.695], [-9.513, -3.154, -13.37], [-4.91, -10.329, -13.345], [-8.08, -10.378, -13.343], [-4.971, -5.939, -13.141], [-4.745, -0.64, -13.141], [-8.022, -0.455, -13.116], [-8.788, -6.576, -13.089], [-6.594, -8.17, -12.193], [-7.153, -4.43, -12.001], [-6.434, -12.424, -11.996], [-2.331, -5.039, -11.924], [-10.724, -11.207, -11.915], [-8.93, -7.76, -10.222], [-6.817, -9.9, -10.225], [-4.676, -7.622, -10.174], [-8.647, -1.427, -10.075], [-4.401, -1.512, -10.099], [-2.034, -2.98, -9.826], [-11.32, -9.24, -9.85], [-6.525, -3.148, -9.527], [-8.999, -6.458, -7.848], [-11.156, -11.24, -7.847], [-4.493, -6.4, -7.796], [-6.694, -11.298, -7.845], [-4.457, -0.023, -7.851], [-6.751, -5.07, -7.644], [-8.908, 0.027, -7.803], [-2.243, -4.942, -7.824], [-8.936, -7.841, -5.585], [-11.169, -9.564, -5.585], [-4.468, -7.841, -5.585], [-6.702, -9.564, -5.585], [-4.468, -1.464, -5.585], [-6.702, -3.188, -5.585], [-8.936, -1.464, -5.585], [-2.234, -3.188, -5.585], [-8.936, -6.376, -3.351], [-11.169, -11.288, -3.351], [-4.468, -6.376, -3.351], [-6.702, -11.288, -3.351], [-4.468, 0.0, -3.351], [-6.702, -4.912, -3.351], [-8.936, 0.0, -3.351], [-2.234, -4.912, -3.351], [-8.936, -7.841, -1.117], [-11.169, -9.564, -1.117], [-4.468, -7.841, -1.117], [-6.702, -9.564, -1.117], [-4.468, -1.464, -1.117], [-6.702, -3.188, -1.117], [-8.936, -1.464, -1.117], [-2.234, -3.188, -1.117], [-8.936, -6.376, 1.117], [-11.169, -11.288, 1.117], [-4.468, -6.376, 1.117], [-6.702, -11.288, 1.117], [-4.468, 0.0, 1.117], [-6.702, -4.912, 1.117], [-8.936, 0.0, 1.117], [-2.234, -4.912, 1.117], [-8.936, -7.841, 3.351], [-11.169, -9.564, 3.351], [-4.468, -7.841, 3.351], [-6.702, -9.564, 3.351], [-4.468, -1.464, 3.351], [-6.702, -3.188, 3.351], [-8.936, -1.464, 3.351], [-2.234, -3.188, 3.351], [-8.936, -6.376, 5.585], [-11.169, -11.288, 5.585], [-4.468, -6.376, 5.585], [-6.702, -11.288, 5.585], [-4.468, 0.0, 5.585], [-6.702, -4.912, 5.585], [-8.936, 0.0, 5.585], [-2.234, -4.912, 5.585], [-8.964, -7.847, 7.859], [-11.148, -9.66, 7.894], [-4.455, -7.911, 7.73], [-6.737, -9.552, 7.802], [-4.443, -1.397, 7.889], [-6.675, -3.108, 7.721], [-8.935, -1.45, 7.804], [-2.225, -3.187, 7.805], [-13.329, -12.559, 9.884], [-4.46, -6.474, 9.901], [-9.083, -12.496, 10.033], [-6.703, -4.961, 9.881], [-2.171, -5.07, 9.976], [-6.681, -11.23, 10.062], [-8.824, -6.541, 10.212], [-11.246, -11.043, 10.31], [-2.548, -2.989, 11.712], [-6.791, -2.971, 11.751], [-9.148, -1.493, 12.09], [-4.663, -1.283, 12.25], [-5.838, -9.663, 12.282], [-4.749, -6.885, 12.424], [-8.5, -8.044, 12.45], [-6.467, -7.801, 14.249], [-11.437, -11.589, 14.275], [-7.123, -11.629, 14.324], [-6.859, -4.159, 14.406], [-2.795, -4.068, 14.418], [-2.788, -7.86, 14.586], [-0.299, -0.274, 14.426], [-4.821, -0.563, 15.236], [-4.834, -10.044, 15.3], [-9.004, -8.025, 15.408], [-4.816, -5.863, 15.448], [-9.269, -2.918, 15.337], [-10.699, -5.543, 16.858], [-1.807, -0.359, 16.881], [-7.775, -0.333, 16.887], [-7.838, -5.47, 16.95], [-10.7, -10.517, 16.918], [-7.8, -10.556, 16.977], [-6.296, -2.902, 17.03], [-3.32, -2.906, 17.053], [-6.329, -7.996, 17.204], [-3.382, -8.016, 17.403], [-4.804, -0.34, 18.334], [-4.806, -10.624, 18.403], [-9.277, -2.9, 18.358], [-4.814, -5.419, 18.477], [-9.233, -8.008, 18.485], [-11.497, -11.837, 19.341], [-7.039, -9.337, 19.434], [-2.531, -6.687, 19.436], [-7.049, -4.15, 19.375], [-2.554, -1.608, 19.351], [-7.046, -1.596, 19.35], [-7.018, -11.86, 19.363], [-11.467, -9.344, 19.439], [-7.059, -6.693, 19.434], [-2.563, -4.166, 19.353], [-0.334, -0.379, 20.259], [-9.243, -10.633, 20.219], [-4.827, -8.038, 20.267], [-9.27, -5.392, 20.19], [-4.803, -2.836, 20.236], [-6.279, -0.349, 21.838], [-6.264, -10.605, 21.85], [-10.74, -8.001, 21.696], [-6.303, -5.44, 21.809], [-1.841, -2.892, 21.839], [-7.788, -2.899, 21.782], [-3.305, -0.36, 21.859], [-12.241, -10.603, 21.824], [-7.78, -8.009, 21.739], [-3.357, -5.41, 21.747]]}, "structure_relaxed_in_r2scan": {"lattice_angstrom": [[-8.936, 0.0, 0.0], [-4.468, -12.753, 0.0], [-2.743, 0.132, 39.77]], "species": ["Zr", "Zr", "Zr", "Zr", "Zr", "Ni", "Ni", "Ni", "Ni", "Ni", "Ni", "Ni", "Ni", "Ni", "Ni", "Zr", "Zr", "Zr", "Zr", "Zr", "Zn", "Te", "Zr", "Zr", "Zr", "Zr", "Zr", "Zr", "Zr", "Zn", "Te", "Te", "Te", "Te", "Te", "Cd", "Te", "Te", "Te", "Cd", "Cd", "Cd", "Zn", "Te", "Zn", "Te", "Zn", "Te", "Zn", "Te", "Te", "Cd", "Te", "Cd", "Te", "Cd", "Te", "Cd", "Zn", "Te", "Zn", "Te", "Zn", "Te", "Zn", "Te", "Te", "Cd", "Te", "Cd", "Te", "Cd", "Te", "Cd", "Zn", "Te", "Zn", "Te", "Zn", "Te", "Zn", "Te", "Te", "Cd", "Te", "Cd", "Te", "Cd", "Te", "Cd", "Zn", "Te", "Zn", "Te", "Zn", "Te", "Zn", "Te", "Te", "Cd", "Te", "Cd", "Te", "Cd", "Te", "Cd", "Zn", "Zn", "Zn", "Te", "Te", "Te", "Zn", "Te", "Cd", "Cd", "Te", "Te", "Cd", "Cd", "Te", "Zn", "Te", "Te", "Te", "Te", "Te", "Zn", "Zr", "Zr", "Zr", "Zr", "Zr", "Zr", "Zr", "Zr", "Zr", "Zr", "Zr", "Zr", "Zr", "Zr", "Zr", "Zr", "Zr", "Zr", "Zr", "Zr", "Ni", "Ni", "Ni", "Ni", "Ni", "Ni", "Ni", "Ni", "Ni", "Ni", "Zr", "Zr", "Zr", "Zr", "Zr", "Zr", "Zr", "Zr", "Zr", "Zr", "Zr", "Zr", "Zr", "Zr", "Zr"], "cartesian_positions_angstrom": [[-10.926, -8.105, -16.604], [-2.064, -2.988, -16.546], [-6.556, -5.569, -16.427], [-6.504, -10.649, -16.442], [-6.488, -0.541, -16.38], [-4.232, -9.387, -15.726], [-8.782, -6.869, -15.681], [-8.765, -9.372, -15.643], [-4.373, -4.348, -15.679], [-4.293, -6.838, -15.691], [-4.273, -1.734, -15.604], [-8.748, -4.321, -15.551], [-8.703, -11.942, -15.481], [-4.275, -11.924, -15.5], [-8.739, -1.767, -15.498], [-2.111, -5.502, -14.972], [-6.505, -8.118, -14.889], [-10.939, -10.706, -14.862], [-2.001, -0.432, -14.801], [-6.418, -3.058, -14.588], [-3.458, -3.142, -13.794], [-3.108, -8.101, -13.74], [-9.499, -3.152, -13.458], [-4.972, -10.429, -13.362], [-8.088, -10.392, -13.374], [-5.032, -5.875, -13.231], [-4.807, -0.622, -13.214], [-8.006, -0.459, -13.237], [-8.537, -6.363, -13.21], [-6.571, -8.161, -12.188], [-7.055, -4.251, -11.983], [-6.494, -12.5, -12.009], [-2.325, -4.974, -11.978], [-10.769, -11.189, -11.969], [-8.873, -7.712, -10.308], [-6.747, -9.902, -10.236], [-4.635, -7.676, -10.14], [-8.696, -1.426, -10.044], [-4.433, -1.49, -10.082], [-2.082, -2.983, -9.817], [-11.243, -9.23, -9.884], [-6.558, -3.074, -9.423], [-8.978, -6.467, -7.89], [-11.151, -11.221, -7.852], [-4.46, -6.417, -7.809], [-6.7, -11.298, -7.835], [-4.468, -0.014, -7.864], [-6.726, -5.085, -7.629], [-8.908, 0.031, -7.818], [-2.224, -4.947, -7.809], [-8.936, -7.841, -5.585], [-11.169, -9.564, -5.585], [-4.468, -7.841, -5.585], [-6.702, -9.564, -5.585], [-4.468, -1.464, -5.585], [-6.702, -3.188, -5.585], [-8.936, -1.464, -5.585], [-2.234, -3.188, -5.585], [-8.936, -6.376, -3.351], [-11.169, -11.288, -3.351], [-4.468, -6.376, -3.351], [-6.702, -11.288, -3.351], [-4.468, 0.0, -3.351], [-6.702, -4.912, -3.351], [-8.936, 0.0, -3.351], [-2.234, -4.912, -3.351], [-8.936, -7.841, -1.117], [-11.169, -9.564, -1.117], [-4.468, -7.841, -1.117], [-6.702, -9.564, -1.117], [-4.468, -1.464, -1.117], [-6.702, -3.188, -1.117], [-8.936, -1.464, -1.117], [-2.234, -3.188, -1.117], [-8.936, -6.376, 1.117], [-11.169, -11.288, 1.117], [-4.468, -6.376, 1.117], [-6.702, -11.288, 1.117], [-4.468, 0.0, 1.117], [-6.702, -4.912, 1.117], [-8.936, 0.0, 1.117], [-2.234, -4.912, 1.117], [-8.936, -7.841, 3.351], [-11.169, -9.564, 3.351], [-4.468, -7.841, 3.351], [-6.702, -9.564, 3.351], [-4.468, -1.464, 3.351], [-6.702, -3.188, 3.351], [-8.936, -1.464, 3.351], [-2.234, -3.188, 3.351], [-8.936, -6.376, 5.585], [-11.169, -11.288, 5.585], [-4.468, -6.376, 5.585], [-6.702, -11.288, 5.585], [-4.468, 0.0, 5.585], [-6.702, -4.912, 5.585], [-8.936, 0.0, 5.585], [-2.234, -4.912, 5.585], [-8.962, -7.837, 7.868], [-11.147, -9.649, 7.902], [-4.455, -7.913, 7.724], [-6.742, -9.548, 7.819], [-4.447, -1.403, 7.876], [-6.677, -3.117, 7.751], [-8.936, -1.456, 7.792], [-2.23, -3.192, 7.83], [-13.343, -12.559, 9.866], [-4.44, -6.57, 9.974], [-9.12, -12.516, 10.038], [-6.665, -4.969, 9.889], [-2.177, -5.073, 9.972], [-6.707, -11.249, 10.063], [-8.808, -6.493, 10.252], [-11.266, -11.044, 10.309], [-2.547, -3.036, 11.759], [-6.816, -3.014, 11.796], [-9.16, -1.51, 12.114], [-4.673, -1.32, 12.248], [-5.733, -9.641, 12.188], [-4.648, -6.98, 12.464], [-8.544, -8.012, 12.48], [-6.468, -7.888, 14.184], [-11.44, -11.635, 14.308], [-7.115, -11.62, 14.332], [-6.91, -4.232, 14.461], [-2.842, -4.104, 14.489], [-2.762, -7.958, 14.579], [-0.333, -0.276, 14.452], [-4.8, -0.591, 15.259], [-4.828, -10.025, 15.315], [-8.988, -7.92, 15.462], [-4.85, -5.985, 15.468], [-9.298, -2.929, 15.326], [-10.73, -5.527, 16.953], [-1.817, -0.342, 16.927], [-7.771, -0.337, 16.91], [-7.836, -5.444, 17.042], [-10.71, -10.457, 16.912], [-7.81, -10.512, 16.954], [-6.294, -2.861, 17.049], [-3.336, -2.863, 17.094], [-6.314, -8.014, 17.244], [-3.401, -8.011, 17.392], [-4.802, -0.299, 18.316], [-4.799, -10.623, 18.393], [-9.287, -2.89, 18.374], [-4.818, -5.399, 18.508], [-9.248, -7.993, 18.535], [-11.495, -11.827, 19.306], [-7.045, -9.328, 19.434], [-2.56, -6.686, 19.438], [-7.052, -4.135, 19.362], [-2.547, -1.588, 19.351], [-7.059, -1.58, 19.325], [-7.009, -11.844, 19.345], [-11.469, -9.333, 19.424], [-7.054, -6.69, 19.448], [-2.563, -4.15, 19.35], [-0.327, -0.379, 20.231], [-9.252, -10.609, 20.19], [-4.796, -8.046, 20.255], [-9.282, -5.389, 20.184], [-4.804, -2.8, 20.213], [-6.254, -0.332, 21.782], [-6.217, -10.602, 21.829], [-10.709, -7.996, 21.695], [-6.268, -5.412, 21.746], [-1.818, -2.881, 21.81], [-7.823, -2.866, 21.74], [-3.346, -0.336, 21.807], [-12.253, -10.598, 21.8], [-7.806, -8.002, 21.714], [-3.352, -5.401, 21.73]]}}, {"contact_face": "(110)", "contact_strains_percent": [-1.7, -3.3], "area_angstrom2": 114.0, "formula": "Cd24Ni30Te53Zn26Zr60", "electron_barrier_eV": 0.44, "hole_barrier_eV": 1.03, "interface_energy_J_per_m2": 0.16, "k_mesh": [4, 2, 1], "largest_force_eV_per_angstrom": 0.071, "relaxation_settled": true, "thickest_mixed_layer_angstrom": 0.8, "contact_atoms": 90, "contact_atoms_over_3.6_angstrom_from_the_semiconductors": 52, "structure_from_the_learned_potential": {"lattice_angstrom": [[-8.936, 0.0, 0.0], [-4.468, -12.753, 0.0], [3.628, 2.657, 42.229]], "species": ["Zr", "Zr", "Zr", "Zr", "Zr", "Ni", "Ni", "Ni", "Ni", "Ni", "Ni", "Ni", "Ni", "Ni", "Ni", "Zr", "Zr", "Zr", "Zr", "Zr", "Zn", "Zr", "Zr", "Zr", "Zr", "Zr", "Zr", "Zr", "Zr", "Te", "Zn", "Te", "Te", "Te", "Te", "Te", "Te", "Te", "Te", "Cd", "Cd", "Cd", "Cd", "Zn", "Te", "Zn", "Te", "Zn", "Te", "Zn", "Te", "Te", "Cd", "Te", "Cd", "Te", "Cd", "Te", "Cd", "Zn", "Te", "Zn", "Te", "Zn", "Te", "Zn", "Te", "Te", "Cd", "Te", "Cd", "Te", "Cd", "Te", "Cd", "Zn", "Te", "Zn", "Te", "Zn", "Te", "Zn", "Te", "Te", "Cd", "Te", "Cd", "Te", "Cd", "Te", "Cd", "Zn", "Te", "Zn", "Te", "Zn", "Te", "Zn", "Te", "Te", "Cd", "Te", "Cd", "Te", "Cd", "Te", "Cd", "Zn", "Zn", "Zn", "Zn", "Te", "Te", "Te", "Te", "Te", "Te", "Cd", "Te", "Cd", "Te", "Cd", "Cd", "Zr", "Zr", "Zn", "Te", "Te", "Te", "Te", "Zn", "Zn", "Zn", "Zr", "Zr", "Zr", "Zr", "Zr", "Ni", "Ni", "Ni", "Ni", "Ni", "Ni", "Ni", "Ni", "Ni", "Ni", "Zr", "Zr", "Zr", "Zr", "Zr", "Zr", "Zr", "Zr", "Zr", "Zr", "Zr", "Zr", "Zr", "Zr", "Zr", "Zr", "Zr", "Zr", "Zr", "Zr", "Ni", "Ni", "Ni", "Ni", "Ni", "Ni", "Ni", "Ni", "Ni", "Ni", "Zr", "Zr", "Zr", "Zr", "Zr", "Zr", "Zr", "Zr", "Zr", "Zr", "Zr", "Zr", "Zr", "Zr", "Zr"], "cartesian_positions_angstrom": [[-9.236, -3.489, -17.065], [-9.217, -8.549, -16.975], [-4.77, -0.948, -16.979], [-4.807, -11.225, -16.974], [-4.718, -6.084, -16.922], [-11.465, -9.939, -16.211], [-9.152, -11.137, -16.11], [-2.433, -4.677, -16.023], [-9.238, -1.064, -16.003], [-4.762, -3.498, -15.98], [-4.8, -8.681, -15.971], [-7.067, -2.33, -15.983], [-6.95, -12.374, -15.954], [-9.221, -5.95, -15.874], [-7.018, -7.359, -15.834], [-11.395, -12.505, -15.483], [-11.468, -7.326, -15.451], [-6.86, -4.881, -15.333], [-2.687, -2.093, -15.237], [-7.025, -9.764, -15.047], [-9.794, -9.575, -14.35], [-9.184, -3.474, -14.055], [-3.89, -10.218, -14.014], [-3.669, -4.776, -13.804], [-8.448, -12.256, -13.793], [-5.742, -2.208, -13.772], [-5.333, -7.399, -13.628], [-0.526, -0.398, -13.477], [-8.775, -6.91, -13.471], [-11.42, -8.137, -12.672], [-2.976, -2.007, -12.581], [-11.161, -12.293, -12.535], [-6.423, -4.872, -12.422], [-6.3, -10.758, -12.322], [-10.424, -4.813, -11.854], [-9.009, -1.295, -10.242], [-4.394, -1.507, -10.153], [-8.76, -7.782, -10.15], [-4.595, -7.647, -9.985], [-6.798, -3.019, -10.024], [-6.638, -9.508, -9.717], [-2.111, -3.09, -9.596], [-11.17, -9.087, -9.586], [-8.887, -6.414, -7.847], [-11.142, -11.302, -7.888], [-4.587, -6.316, -7.742], [-6.688, -11.401, -7.75], [-4.463, -0.051, -7.839], [-6.765, -4.806, -7.868], [-8.898, -0.046, -7.861], [-2.241, -5.034, -7.682], [-8.936, -7.841, -5.585], [-11.169, -9.564, -5.585], [-4.468, -7.841, -5.585], [-6.702, -9.564, -5.585], [-4.468, -1.464, -5.585], [-6.702, -3.188, -5.585], [-8.936, -1.464, -5.585], [-2.234, -3.188, -5.585], [-8.936, -6.376, -3.351], [-11.169, -11.288, -3.351], [-4.468, -6.376, -3.351], [-6.702, -11.288, -3.351], [-4.468, 0.0, -3.351], [-6.702, -4.912, -3.351], [-8.936, 0.0, -3.351], [-2.234, -4.912, -3.351], [-8.936, -7.841, -1.117], [-11.169, -9.564, -1.117], [-4.468, -7.841, -1.117], [-6.702, -9.564, -1.117], [-4.468, -1.464, -1.117], [-6.702, -3.188, -1.117], [-8.936, -1.464, -1.117], [-2.234, -3.188, -1.117], [-8.936, -6.376, 1.117], [-11.169, -11.288, 1.117], [-4.468, -6.376, 1.117], [-6.702, -11.288, 1.117], [-4.468, 0.0, 1.117], [-6.702, -4.912, 1.117], [-8.936, 0.0, 1.117], [-2.234, -4.912, 1.117], [-8.936, -7.841, 3.351], [-11.169, -9.564, 3.351], [-4.468, -7.841, 3.351], [-6.702, -9.564, 3.351], [-4.468, -1.464, 3.351], [-6.702, -3.188, 3.351], [-8.936, -1.464, 3.351], [-2.234, -3.188, 3.351], [-8.936, -6.376, 5.585], [-11.169, -11.288, 5.585], [-4.468, -6.376, 5.585], [-6.702, -11.288, 5.585], [-4.468, 0.0, 5.585], [-6.702, -4.912, 5.585], [-8.936, 0.0, 5.585], [-2.234, -4.912, 5.585], [-8.925, -7.795, 7.838], [-11.101, -9.555, 7.783], [-4.436, -7.882, 7.763], [-6.707, -9.536, 7.808], [-4.462, -1.522, 7.816], [-6.682, -3.216, 7.828], [-8.94, -1.536, 7.729], [-2.239, -3.272, 7.879], [-4.493, -12.691, 9.808], [-8.97, -6.216, 9.968], [-4.539, -6.393, 9.923], [-4.486, -0.035, 9.986], [-6.764, -11.338, 10.016], [-11.131, -11.257, 10.029], [-2.324, -4.877, 10.226], [-6.704, -4.868, 10.199], [-8.515, -1.53, 11.835], [-4.834, -8.437, 11.87], [-11.131, -9.5, 12.223], [-8.956, -7.674, 12.317], [-1.786, -3.078, 12.5], [-4.531, -1.224, 12.513], [-5.86, -11.57, 12.686], [-5.835, -5.753, 12.791], [-6.836, -8.512, 14.075], [-4.185, -3.49, 14.234], [-8.918, -0.859, 14.402], [-2.69, -5.961, 14.438], [-11.842, -11.303, 14.468], [-7.185, -3.508, 14.488], [-8.422, -10.83, 14.533], [-8.358, -6.032, 14.581], [-4.072, -8.356, 14.593], [-2.642, -1.132, 14.653], [-10.054, -8.428, 15.322], [-5.562, -0.757, 15.395], [-10.065, -3.436, 15.63], [-5.644, -11.162, 15.649], [-5.67, -6.019, 15.765], [-5.612, -8.552, 16.456], [-10.132, -10.991, 16.487], [-7.837, -7.319, 16.498], [-7.831, -2.055, 16.502], [-10.008, -6.001, 16.502], [-5.6, -3.348, 16.507], [-12.295, -9.754, 16.5], [-3.385, -4.669, 16.546], [-7.913, -12.371, 16.549], [-1.129, -0.885, 16.56], [-3.425, -2.131, 17.341], [-7.891, -9.757, 17.382], [-3.313, -7.287, 17.398], [-12.274, -12.366, 17.433], [-7.875, -4.677, 17.45], [-4.861, -4.683, 18.869], [-4.868, -9.811, 18.879], [-6.371, -12.342, 18.89], [-6.344, -7.247, 18.893], [-9.327, -2.136, 18.909], [-9.348, -12.32, 18.907], [-10.835, -9.778, 18.906], [-9.328, -7.222, 18.922], [-1.879, -4.673, 18.922], [-6.362, -2.122, 18.929], [-3.378, -7.233, 20.466], [-7.843, -9.781, 20.468], [-3.373, -2.141, 20.48], [-12.32, -12.337, 20.474], [-7.841, -4.683, 20.484], [-10.086, -5.953, 21.345], [-5.598, -8.514, 21.318], [-1.145, -0.869, 21.333], [-10.082, -11.058, 21.316], [-5.596, -3.414, 21.326], [-3.369, -4.683, 21.339], [-7.842, -7.232, 21.322], [-7.836, -12.344, 21.312], [-12.318, -9.783, 21.33], [-7.85, -2.137, 21.342], [-10.091, -3.412, 22.234], [-5.588, -5.957, 22.211], [-5.603, -11.073, 22.197], [-10.106, -8.505, 22.189], [-5.61, -0.868, 22.17], [-4.11, -3.404, 23.788], [-8.608, -5.957, 23.748], [-8.579, -11.056, 23.69], [-4.118, -8.503, 23.785], [-8.6, -0.865, 23.776], [-2.644, -5.943, 23.814], [-7.1, -8.532, 23.67], [-2.621, -0.859, 23.775], [-11.568, -11.06, 23.737], [-7.088, -3.428, 23.727]]}, "structure_relaxed_in_r2scan": {"lattice_angstrom": [[-8.936, 0.0, 0.0], [-4.468, -12.753, 0.0], [3.619, 2.682, 42.228]], "species": ["Zr", "Zr", "Zr", "Zr", "Zr", "Ni", "Ni", "Ni", "Ni", "Ni", "Ni", "Ni", "Ni", "Ni", "Ni", "Zr", "Zr", "Zr", "Zr", "Zr", "Zn", "Zr", "Zr", "Zr", "Zr", "Zr", "Zr", "Zr", "Zr", "Te", "Zn", "Te", "Te", "Te", "Te", "Te", "Te", "Te", "Te", "Cd", "Cd", "Cd", "Cd", "Zn", "Te", "Zn", "Te", "Zn", "Te", "Zn", "Te", "Te", "Cd", "Te", "Cd", "Te", "Cd", "Te", "Cd", "Zn", "Te", "Zn", "Te", "Zn", "Te", "Zn", "Te", "Te", "Cd", "Te", "Cd", "Te", "Cd", "Te", "Cd", "Zn", "Te", "Zn", "Te", "Zn", "Te", "Zn", "Te", "Te", "Cd", "Te", "Cd", "Te", "Cd", "Te", "Cd", "Zn", "Te", "Zn", "Te", "Zn", "Te", "Zn", "Te", "Te", "Cd", "Te", "Cd", "Te", "Cd", "Te", "Cd", "Zn", "Zn", "Zn", "Zn", "Te", "Te", "Te", "Te", "Te", "Te", "Cd", "Te", "Cd", "Te", "Cd", "Cd", "Zr", "Zr", "Zn", "Te", "Te", "Te", "Te", "Zn", "Zn", "Zn", "Zr", "Zr", "Zr", "Zr", "Zr", "Ni", "Ni", "Ni", "Ni", "Ni", "Ni", "Ni", "Ni", "Ni", "Ni", "Zr", "Zr", "Zr", "Zr", "Zr", "Zr", "Zr", "Zr", "Zr", "Zr", "Zr", "Zr", "Zr", "Zr", "Zr", "Zr", "Zr", "Zr", "Zr", "Zr", "Ni", "Ni", "Ni", "Ni", "Ni", "Ni", "Ni", "Ni", "Ni", "Ni", "Zr", "Zr", "Zr", "Zr", "Zr", "Zr", "Zr", "Zr", "Zr", "Zr", "Zr", "Zr", "Zr", "Zr", "Zr"], "cartesian_positions_angstrom": [[-9.235, -3.523, -17.08], [-9.208, -8.547, -17.039], [-4.784, -0.952, -17.03], [-4.794, -11.275, -17.001], [-4.729, -6.112, -16.968], [-11.435, -9.956, -16.261], [-9.19, -11.146, -16.181], [-2.428, -4.707, -16.082], [-9.216, -1.109, -16.06], [-4.755, -3.511, -16.024], [-4.795, -8.71, -16.032], [-7.08, -2.359, -16.04], [-6.967, -12.392, -15.986], [-9.224, -5.936, -15.927], [-7.036, -7.39, -15.901], [-11.42, -12.518, -15.519], [-11.45, -7.355, -15.569], [-6.851, -4.898, -15.427], [-2.677, -2.111, -15.309], [-7.023, -9.828, -15.194], [-9.808, -9.578, -14.399], [-9.105, -3.378, -14.019], [-3.87, -10.176, -14.038], [-3.597, -4.815, -13.852], [-8.475, -12.254, -13.826], [-5.706, -2.199, -13.839], [-5.386, -7.466, -13.769], [-0.61, -0.266, -13.607], [-8.779, -6.921, -13.572], [-11.497, -7.922, -12.753], [-2.956, -2.013, -12.665], [-11.19, -12.308, -12.587], [-6.397, -4.86, -12.51], [-6.339, -10.594, -12.402], [-10.356, -4.751, -11.868], [-9.008, -1.299, -10.21], [-4.38, -1.473, -10.177], [-8.811, -7.805, -10.143], [-4.606, -7.678, -9.916], [-6.77, -2.998, -10.077], [-6.671, -9.5, -9.691], [-2.143, -3.049, -9.582], [-11.199, -9.108, -9.582], [-8.877, -6.417, -7.871], [-11.133, -11.305, -7.858], [-4.593, -6.303, -7.734], [-6.686, -11.408, -7.732], [-4.46, -0.068, -7.864], [-6.766, -4.795, -7.88], [-8.882, -0.045, -7.872], [-2.237, -5.023, -7.688], [-8.936, -7.841, -5.585], [-11.169, -9.564, -5.585], [-4.468, -7.841, -5.585], [-6.702, -9.564, -5.585], [-4.468, -1.464, -5.585], [-6.702, -3.188, -5.585], [-8.936, -1.464, -5.585], [-2.234, -3.188, -5.585], [-8.936, -6.376, -3.351], [-11.169, -11.288, -3.351], [-4.468, -6.376, -3.351], [-6.702, -11.288, -3.351], [-4.468, 0.0, -3.351], [-6.702, -4.912, -3.351], [-8.936, 0.0, -3.351], [-2.234, -4.912, -3.351], [-8.936, -7.841, -1.117], [-11.169, -9.564, -1.117], [-4.468, -7.841, -1.117], [-6.702, -9.564, -1.117], [-4.468, -1.464, -1.117], [-6.702, -3.188, -1.117], [-8.936, -1.464, -1.117], [-2.234, -3.188, -1.117], [-8.936, -6.376, 1.117], [-11.169, -11.288, 1.117], [-4.468, -6.376, 1.117], [-6.702, -11.288, 1.117], [-4.468, 0.0, 1.117], [-6.702, -4.912, 1.117], [-8.936, 0.0, 1.117], [-2.234, -4.912, 1.117], [-8.936, -7.841, 3.351], [-11.169, -9.564, 3.351], [-4.468, -7.841, 3.351], [-6.702, -9.564, 3.351], [-4.468, -1.464, 3.351], [-6.702, -3.188, 3.351], [-8.936, -1.464, 3.351], [-2.234, -3.188, 3.351], [-8.936, -6.376, 5.585], [-11.169, -11.288, 5.585], [-4.468, -6.376, 5.585], [-6.702, -11.288, 5.585], [-4.468, 0.0, 5.585], [-6.702, -4.912, 5.585], [-8.936, 0.0, 5.585], [-2.234, -4.912, 5.585], [-8.919, -7.792, 7.833], [-11.099, -9.546, 7.792], [-4.428, -7.873, 7.763], [-6.698, -9.53, 7.819], [-4.464, -1.533, 7.794], [-6.693, -3.22, 7.85], [-8.946, -1.544, 7.718], [-2.244, -3.277, 7.9], [-4.506, -12.726, 9.836], [-8.979, -6.222, 9.994], [-4.509, -6.422, 9.97], [-4.462, -0.044, 9.974], [-6.748, -11.341, 10.007], [-11.126, -11.297, 9.978], [-2.317, -4.863, 10.237], [-6.691, -4.903, 10.186], [-8.427, -1.547, 11.827], [-4.807, -8.43, 11.887], [-11.132, -9.568, 12.193], [-8.994, -7.722, 12.317], [-1.749, -3.008, 12.514], [-4.503, -1.223, 12.494], [-5.894, -11.552, 12.723], [-5.938, -5.78, 12.822], [-6.849, -8.518, 14.118], [-4.143, -3.48, 14.241], [-8.965, -0.81, 14.369], [-2.728, -5.986, 14.497], [-11.795, -11.318, 14.503], [-7.162, -3.468, 14.548], [-8.413, -10.84, 14.619], [-8.373, -6.028, 14.588], [-4.088, -8.379, 14.65], [-2.638, -1.085, 14.699], [-10.04, -8.436, 15.349], [-5.505, -0.795, 15.458], [-10.083, -3.416, 15.635], [-5.612, -11.107, 15.669], [-5.676, -5.954, 15.778], [-5.625, -8.535, 16.503], [-10.117, -11.007, 16.548], [-7.854, -7.298, 16.531], [-7.827, -2.039, 16.524], [-10.023, -5.972, 16.501], [-5.588, -3.359, 16.565], [-12.293, -9.761, 16.529], [-3.396, -4.664, 16.577], [-7.86, -12.366, 16.605], [-1.103, -0.866, 16.592], [-3.398, -2.145, 17.41], [-7.887, -9.736, 17.438], [-3.325, -7.272, 17.429], [-12.276, -12.364, 17.465], [-7.9, -4.65, 17.492], [-4.87, -4.676, 18.905], [-4.86, -9.808, 18.903], [-6.374, -12.324, 18.923], [-6.367, -7.233, 18.91], [-9.337, -2.136, 18.94], [-9.343, -12.32, 18.921], [-10.832, -9.776, 18.923], [-9.353, -7.216, 18.923], [-1.878, -4.671, 18.945], [-6.36, -2.094, 18.935], [-3.365, -7.24, 20.463], [-7.855, -9.77, 20.473], [-3.375, -2.135, 20.484], [-12.326, -12.328, 20.487], [-7.861, -4.668, 20.499], [-10.098, -5.952, 21.333], [-5.603, -8.508, 21.293], [-1.149, -0.856, 21.323], [-10.084, -11.054, 21.304], [-5.61, -3.398, 21.319], [-3.38, -4.678, 21.328], [-7.852, -7.23, 21.312], [-7.848, -12.339, 21.307], [-12.319, -9.781, 21.314], [-7.855, -2.122, 21.334], [-10.094, -3.406, 22.199], [-5.587, -5.952, 22.144], [-5.607, -11.064, 22.157], [-10.114, -8.51, 22.168], [-5.615, -0.846, 22.145], [-4.099, -3.382, 23.726], [-8.611, -5.941, 23.678], [-8.578, -11.045, 23.656], [-4.115, -8.488, 23.73], [-8.6, -0.833, 23.741], [-2.663, -5.979, 23.772], [-7.12, -8.56, 23.62], [-2.625, -0.885, 23.719], [-11.584, -11.075, 23.701], [-7.112, -3.429, 23.667]]}}, {"contact_face": "(001)", "contact_strains_percent": [3.6, -1.5], "area_angstrom2": 85.5, "formula": "Cd21Ni21Te43Zn21Zr41", "electron_barrier_eV": 0.69, "hole_barrier_eV": 0.79, "interface_energy_J_per_m2": 0.33, "rough_electron_barriers_at_the_semiconductors_upper_and_lower_faces_from_the_field_in_its_middle_eV": [1.03, 0.34], "k_mesh": [4, 2, 1], "largest_force_eV_per_angstrom": 0.076, "relaxation_settled": true, "thickest_mixed_layer_angstrom": 2.0, "contact_atoms": 62, "contact_atoms_over_3.6_angstrom_from_the_semiconductors": 38, "structure_from_the_learned_potential": {"lattice_angstrom": [[0.0, 6.376, 0.0], [-13.403, 0.0, 0.0], [-6.344, 1.18, 44.055]], "species": ["Ni", "Ni", "Ni", "Ni", "Zr", "Zr", "Zr", "Zr", "Zr", "Zr", "Zr", "Zr", "Ni", "Ni", "Cd", "Te", "Te", "Te", "Te", "Cd", "Cd", "Te", "Zn", "Te", "Zn", "Zn", "Te", "Te", "Cd", "Cd", "Te", "Te", "Cd", "Zn", "Te", "Zn", "Te", "Zn", "Te", "Te", "Cd", "Te", "Cd", "Te", "Cd", "Zn", "Te", "Zn", "Te", "Zn", "Te", "Te", "Cd", "Te", "Cd", "Te", "Cd", "Zn", "Te", "Zn", "Te", "Zn", "Te", "Te", "Cd", "Te", "Cd", "Te", "Cd", "Zn", "Te", "Zn", "Te", "Zn", "Te", "Te", "Cd", "Te", "Cd", "Te", "Cd", "Zn", "Zn", "Zn", "Te", "Te", "Te", "Te", "Te", "Te", "Zr", "Cd", "Cd", "Zn", "Te", "Te", "Te", "Zn", "Zn", "Cd", "Ni", "Ni", "Ni", "Zr", "Zr", "Zr", "Zr", "Zr", "Zr", "Zr", "Zr", "Ni", "Ni", "Ni", "Ni", "Zr", "Zr", "Zr", "Zr", "Zr", "Zr", "Zr", "Zr", "Ni", "Ni", "Ni", "Ni", "Zr", "Zr", "Zr", "Zr", "Zr", "Zr", "Zr", "Zr", "Ni", "Ni", "Ni", "Ni", "Zr", "Zr", "Zr", "Zr", "Zr", "Zr", "Zr", "Zr"], "cartesian_positions_angstrom": [[-4.818, 4.65, -18.586], [-1.449, 1.47, -18.496], [-8.081, 1.436, -18.312], [-11.471, 4.7, -18.407], [-0.406, 5.704, -17.258], [-5.738, 2.653, -17.154], [-3.667, 0.365, -17.177], [-9.279, 3.605, -17.102], [-12.586, 2.596, -17.148], [-2.583, 3.558, -17.088], [-10.322, 0.425, -16.96], [-7.006, 5.772, -16.963], [-1.389, 1.522, -16.018], [-11.575, 4.735, -15.886], [-7.851, 1.797, -15.183], [-4.759, 4.945, -14.995], [-12.68, 0.466, -14.902], [-0.676, 3.792, -14.868], [-9.054, 5.322, -14.66], [-3.745, 2.022, -14.693], [-10.617, 2.593, -14.583], [-6.656, 1.457, -12.495], [-4.583, 6.105, -12.372], [-2.388, 1.324, -12.278], [-13.28, 0.375, -12.13], [-8.874, 0.082, -12.051], [-10.966, 1.697, -11.945], [-0.055, 4.968, -10.129], [-6.692, 3.054, -10.13], [-2.273, 3.162, -10.105], [-4.524, 4.832, -10.069], [-8.829, 4.905, -9.963], [-11.164, 3.42, -9.735], [-8.896, 0.031, -7.756], [-11.184, 1.43, -7.779], [-4.464, -0.023, -7.819], [-6.678, 1.463, -7.829], [-13.448, -0.012, -7.813], [-2.249, 1.475, -7.846], [-8.936, 4.912, -5.585], [-11.169, 3.188, -5.585], [-4.468, 4.912, -5.585], [-6.702, 3.188, -5.585], [-13.403, 4.912, -5.585], [-2.234, 3.188, -5.585], [-8.936, 0.0, -3.351], [-11.169, 1.464, -3.351], [-4.468, 0.0, -3.351], [-6.702, 1.464, -3.351], [-13.403, 0.0, -3.351], [-2.234, 1.464, -3.351], [-8.936, 4.912, -1.117], [-11.169, 3.188, -1.117], [-4.468, 4.912, -1.117], [-6.702, 3.188, -1.117], [-13.403, 4.912, -1.117], [-2.234, 3.188, -1.117], [-8.936, 0.0, 1.117], [-11.169, 1.464, 1.117], [-4.468, 0.0, 1.117], [-6.702, 1.464, 1.117], [-13.403, 0.0, 1.117], [-2.234, 1.464, 1.117], [-8.936, 4.912, 3.351], [-11.169, 3.188, 3.351], [-4.468, 4.912, 3.351], [-6.702, 3.188, 3.351], [-13.403, 4.912, 3.351], [-2.234, 3.188, 3.351], [-8.936, 0.0, 5.585], [-11.169, 1.464, 5.585], [-4.468, 0.0, 5.585], [-6.702, 1.464, 5.585], [-13.403, 0.0, 5.585], [-2.234, 1.464, 5.585], [-8.878, 4.782, 7.691], [-11.208, 3.226, 7.792], [-4.465, 4.928, 7.804], [-6.594, 3.059, 7.936], [-13.465, 4.886, 7.746], [-2.303, 3.105, 7.921], [-8.77, 0.078, 9.678], [-0.074, 0.128, 9.858], [-4.474, 0.094, 10.01], [-11.079, 1.398, 10.144], [-6.71, 1.535, 10.275], [-2.25, 1.559, 10.28], [-13.223, 4.382, 11.516], [-8.751, 4.686, 11.89], [-4.696, 4.65, 11.939], [-11.211, 6.008, 12.463], [-2.382, 3.412, 12.985], [-8.644, 0.436, 14.042], [-7.012, 4.597, 14.135], [-1.892, 0.447, 14.122], [-11.99, 1.866, 14.136], [-5.532, 2.018, 14.224], [-13.418, 4.802, 14.172], [-9.891, 3.696, 14.232], [-4.534, 5.664, 14.568], [-11.159, 5.827, 15.084], [-0.988, 2.659, 15.148], [-7.839, 2.629, 15.326], [-2.128, 4.654, 16.357], [-3.335, 1.616, 16.388], [-9.957, 1.568, 16.441], [-12.186, 3.785, 16.434], [-13.325, 0.5, 16.432], [-6.666, 0.512, 16.515], [-8.897, 4.781, 16.545], [-5.638, 3.728, 16.608], [-4.39, 5.866, 17.722], [-1.076, 2.631, 17.732], [-11.137, 5.862, 17.789], [-7.778, 2.622, 17.862], [-8.845, 0.503, 19.106], [-2.146, 0.502, 19.003], [-5.467, 1.584, 19.087], [-12.207, 1.609, 19.056], [-6.706, 4.792, 19.139], [-13.426, 4.784, 19.042], [-10.073, 3.696, 19.098], [-3.339, 3.696, 19.025], [-11.154, 5.844, 20.37], [-4.383, 5.836, 20.393], [-7.777, 2.632, 20.424], [-1.078, 2.639, 20.373], [-12.249, 3.714, 21.705], [-5.478, 3.699, 21.706], [-8.864, 4.758, 21.697], [-2.169, 4.768, 21.714], [-10.068, 1.576, 21.702], [-3.294, 1.578, 21.711], [-13.394, 0.524, 21.706], [-6.666, 0.517, 21.715], [-1.069, 2.648, 23.017], [-7.772, 2.632, 22.994], [-11.159, 5.834, 22.958], [-4.388, 5.838, 23.03], [-2.126, 0.535, 24.432], [-8.862, 0.466, 24.299], [-12.235, 1.617, 24.41], [-5.446, 1.613, 24.322], [-13.436, 4.794, 24.402], [-6.704, 4.768, 24.295], [-3.322, 3.689, 24.386], [-10.05, 3.67, 24.322]]}, "structure_relaxed_in_r2scan": {"lattice_angstrom": [[0.0, 6.376, 0.0], [-13.403, 0.0, 0.0], [-6.347, 1.209, 44.064]], "species": ["Ni", "Ni", "Ni", "Ni", "Zr", "Zr", "Zr", "Zr", "Zr", "Zr", "Zr", "Zr", "Ni", "Ni", "Cd", "Te", "Te", "Te", "Te", "Cd", "Cd", "Te", "Zn", "Te", "Zn", "Zn", "Te", "Te", "Cd", "Cd", "Te", "Te", "Cd", "Zn", "Te", "Zn", "Te", "Zn", "Te", "Te", "Cd", "Te", "Cd", "Te", "Cd", "Zn", "Te", "Zn", "Te", "Zn", "Te", "Te", "Cd", "Te", "Cd", "Te", "Cd", "Zn", "Te", "Zn", "Te", "Zn", "Te", "Te", "Cd", "Te", "Cd", "Te", "Cd", "Zn", "Te", "Zn", "Te", "Zn", "Te", "Te", "Cd", "Te", "Cd", "Te", "Cd", "Zn", "Zn", "Zn", "Te", "Te", "Te", "Te", "Te", "Te", "Zr", "Cd", "Cd", "Zn", "Te", "Te", "Te", "Zn", "Zn", "Cd", "Ni", "Ni", "Ni", "Zr", "Zr", "Zr", "Zr", "Zr", "Zr", "Zr", "Zr", "Ni", "Ni", "Ni", "Ni", "Zr", "Zr", "Zr", "Zr", "Zr", "Zr", "Zr", "Zr", "Ni", "Ni", "Ni", "Ni", "Zr", "Zr", "Zr", "Zr", "Zr", "Zr", "Zr", "Zr", "Ni", "Ni", "Ni", "Ni", "Zr", "Zr", "Zr", "Zr", "Zr", "Zr", "Zr", "Zr"], "cartesian_positions_angstrom": [[-4.824, 4.612, -18.59], [-1.433, 1.444, -18.554], [-8.093, 1.424, -18.415], [-11.483, 4.68, -18.455], [-0.396, 5.685, -17.269], [-5.727, 2.609, -17.17], [-3.654, 0.38, -17.188], [-9.267, 3.582, -17.124], [-12.571, 2.585, -17.153], [-2.611, 3.589, -17.14], [-10.304, 0.424, -16.976], [-6.993, 5.768, -16.982], [-1.347, 1.566, -16.088], [-11.586, 4.754, -15.914], [-7.82, 1.851, -15.106], [-4.734, 4.972, -14.977], [-12.707, 0.459, -14.906], [-0.718, 3.811, -14.896], [-9.046, 5.331, -14.682], [-3.701, 2.056, -14.709], [-10.612, 2.582, -14.605], [-6.652, 1.455, -12.435], [-4.584, 6.098, -12.383], [-2.396, 1.314, -12.259], [-13.289, 0.373, -12.154], [-8.876, 0.084, -12.047], [-10.979, 1.687, -11.948], [-0.058, 4.973, -10.125], [-6.696, 3.059, -10.109], [-2.273, 3.164, -10.124], [-4.526, 4.833, -10.059], [-8.838, 4.904, -9.948], [-11.177, 3.419, -9.752], [-8.901, 0.037, -7.762], [-11.186, 1.435, -7.774], [-4.46, -0.023, -7.826], [-6.676, 1.459, -7.811], [-13.452, -0.01, -7.823], [-2.248, 1.481, -7.843], [-8.936, 4.912, -5.585], [-11.169, 3.188, -5.585], [-4.468, 4.912, -5.585], [-6.702, 3.188, -5.585], [-13.403, 4.912, -5.585], [-2.234, 3.188, -5.585], [-8.936, 0.0, -3.351], [-11.169, 1.464, -3.351], [-4.468, 0.0, -3.351], [-6.702, 1.464, -3.351], [-13.403, 0.0, -3.351], [-2.234, 1.464, -3.351], [-8.936, 4.912, -1.117], [-11.169, 3.188, -1.117], [-4.468, 4.912, -1.117], [-6.702, 3.188, -1.117], [-13.403, 4.912, -1.117], [-2.234, 3.188, -1.117], [-8.936, 0.0, 1.117], [-11.169, 1.464, 1.117], [-4.468, 0.0, 1.117], [-6.702, 1.464, 1.117], [-13.403, 0.0, 1.117], [-2.234, 1.464, 1.117], [-8.936, 4.912, 3.351], [-11.169, 3.188, 3.351], [-4.468, 4.912, 3.351], [-6.702, 3.188, 3.351], [-13.403, 4.912, 3.351], [-2.234, 3.188, 3.351], [-8.936, 0.0, 5.585], [-11.169, 1.464, 5.585], [-4.468, 0.0, 5.585], [-6.702, 1.464, 5.585], [-13.403, 0.0, 5.585], [-2.234, 1.464, 5.585], [-8.873, 4.794, 7.695], [-11.191, 3.229, 7.795], [-4.462, 4.924, 7.78], [-6.595, 3.066, 7.946], [-13.447, 4.887, 7.728], [-2.296, 3.117, 7.918], [-8.766, 0.071, 9.705], [-0.059, 0.123, 9.84], [-4.442, 0.097, 9.993], [-11.069, 1.418, 10.135], [-6.691, 1.52, 10.261], [-2.217, 1.555, 10.251], [-13.193, 4.394, 11.494], [-8.746, 4.669, 11.901], [-4.634, 4.607, 11.833], [-11.184, 6.008, 12.436], [-2.326, 3.476, 12.995], [-8.669, 0.464, 14.064], [-7.102, 4.62, 14.227], [-1.906, 0.471, 14.138], [-11.972, 1.842, 14.166], [-5.561, 2.058, 14.231], [-13.407, 4.804, 14.164], [-9.9, 3.717, 14.291], [-4.587, 5.643, 14.448], [-11.186, 5.824, 15.074], [-0.987, 2.674, 15.156], [-7.864, 2.625, 15.386], [-2.143, 4.675, 16.359], [-3.338, 1.609, 16.422], [-9.969, 1.564, 16.47], [-12.192, 3.776, 16.463], [-13.345, 0.516, 16.475], [-6.645, 0.473, 16.512], [-8.9, 4.769, 16.626], [-5.623, 3.722, 16.638], [-4.412, 5.843, 17.851], [-1.09, 2.648, 17.751], [-11.134, 5.851, 17.815], [-7.796, 2.607, 17.902], [-8.853, 0.491, 19.128], [-2.144, 0.496, 19.043], [-5.476, 1.598, 19.094], [-12.21, 1.617, 19.082], [-6.692, 4.797, 19.16], [-13.435, 4.803, 19.06], [-10.088, 3.669, 19.138], [-3.327, 3.687, 19.061], [-11.156, 5.831, 20.392], [-4.39, 5.835, 20.421], [-7.769, 2.621, 20.424], [-1.079, 2.638, 20.375], [-12.268, 3.708, 21.709], [-5.501, 3.705, 21.716], [-8.882, 4.758, 21.706], [-2.189, 4.776, 21.717], [-10.052, 1.581, 21.702], [-3.297, 1.6, 21.709], [-13.395, 0.508, 21.713], [-6.656, 0.515, 21.708], [-1.067, 2.644, 23.025], [-7.77, 2.622, 22.996], [-11.163, 5.827, 22.958], [-4.4, 5.846, 23.045], [-2.134, 0.507, 24.405], [-8.875, 0.48, 24.288], [-12.216, 1.583, 24.374], [-5.46, 1.628, 24.311], [-13.434, 4.785, 24.378], [-6.696, 4.788, 24.299], [-3.325, 3.686, 24.374], [-10.053, 3.667, 24.298]]}}], "notes_on_the_results": {"notes": ["in cells 1 and 2 the two interfaces together are rich in the semiconductor's anions, as the search could choose among a face's endings and add atoms; a real contact with fewer to draw on could have another barrier", "at electron barriers under 0.16 eV the Fermi level is inside r²SCAN's own conduction band, whose electrons may hold the barrier up", "in 1 of its 4 cells the two crystals have mixed, so the interface isn't abrupt: the barrier there is that of the mixed layer found, and not of the contact's own crystal and face, and the interface energy includes the heat of that reaction, as far as this thin cell and short search let it go", "the search could add or remove atoms at the chemical potentials given, as if from a reservoir, and the interface energy includes what that gained; had the two crystals been their only source, with pure elements left over or the alloy's proportions shifted, the same cells would give 0.40 J/m², or less if those elements reacted in turn"]}, "run_times": ["structure search with the learned potential PET-MAD, 4 runs (147 to 193 atoms): 430 to 1,311 s each on 16 vCPUs (AMD EPYC, Intel Xeon).", "r²SCAN relaxation in our DFT code, 3 runs (173 to 193 atoms): 430 to 805 s each on 60 vCPUs (AMD EPYC, Intel Xeon).", "r²SCAN single point in our DFT code (184 atoms): 1,536 s on 60 vCPUs (AMD EPYC).", "r²SCAN single point in our DFT code, 3 runs (147 to 193 atoms): 134 to 232 s each on 60 vCPUs (AMD EPYC, Intel Xeon).", "r²SCAN relaxation in our DFT code (147 atoms): 690 s on 16 vCPUs (Intel Xeon)."]}